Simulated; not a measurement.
{"formula": "La2OSe2", "space_group": "Pnma", "property": "phonon spectrum", "method": {"name": "harmonic phonons by finite displacements in r²SCAN+rVV10", "program": "The DFT code for the forces and phonopy 4.13 for the interpolation, with our own scripts for the force constants and sums", "known_error": "In our tests of r²SCAN on insulators without moments, the highest optical frequency at Γ, without any longitudinal shift, was typically 1.3% from the measured one (91 crystals) and the entropy at 298 K 1.2% (62), with nine in ten within about 6 and 4%, but one soft polar mode was 30% too low."}, "notes": ["The force constants are from frozen waves at 8 distinct wavevectors, on a superlattice that is at least 8 Å across.", "The LO–TO splitting is from Born charges and ε∞ found by perturbation theory with r²SCAN.", "The optical frequencies at Γ are without the shift of the longitudinal modes.", "On a superlattice under 10 Å across the displacements may be off by 5% or more, since it has few of the long waves on which they rest.", "The sums over the modes are given whether or not the crystal survives to each temperature, and leave out anharmonicity and thermal expansion.", "An instability between the calculated wavevectors could be missed, as could a weak one to a uniform strain.", "The Debye temperature is that of a Debye spectrum with the same mean frequency, and can lie far from the usual one, which rests on the sound waves.", "The dispersion's lines are in the reciprocal axes of the conventional cell, and run from Γ up to the wave that doubles the primitive cell. A point with * is interpolated, which is least sure for the lowest branches, and can make a real mode imaginary. At ζ = 0 the longitudinal modes have their shift for that direction. On a superlattice under 10 Å across, a low mode with * can be off by half or more, as one was in our test of HfVGe.", "Wavevectors q are in the reciprocal axes of the conventional cell.", "The remaining notes are on the crystal's structure and ground state.", "The gap in r²SCAN+rVV10 is typically 20 to 30% too narrow, by our tests."], "caution": "The crystal's structure or ground state is in some doubt; see the notes after the results.", "structure": {"cell": {"a": 16.381, "b": 4.173, "c": 7.355}, "sites": [["La", "4c", 0.0367, 0.25, 0.2003], ["La", "4c", 0.1686, 0.25, 0.7588], ["O", "4c", 0.0329, 0.25, 0.8697], ["Se", "4c", 0.3265, 0.25, 0.5463], ["Se", "4c", 0.3953, 0.25, 0.008]], "relaxed_in": "r²SCAN+rVV10", "starting_structure": "a calculated one from the Alexandria database"}, "values": {"has_imaginary_modes": false, "highest_frequency_cm-1": 451, "optical_frequencies_at_gamma_cm-1": [23, 27, 46, 49, 59, 61, 62, 68, 88, 89, 90, 92, 96, 100, 101, 103, 109, 115, 117, 125, 125, 126, 127, 128, 129, 131, 131, 133, 144, 145, 146, 147, 148, 149, 160, 163, 165, 165, 169, 170, 176, 178, 178, 184, 199, 282, 283, 321, 321, 327, 333, 333, 336, 393, 396, 398, 449], "highest_longitudinal_frequency_at_gamma_cm-1": 451, "frequencies_at_zone_boundary_cm-1": {"q = (1/2, 0, 0)": [16, 16, 19, 19, 32, 32, 54, 54, 60, 60, 80, 80, 89, 89, 97, 97, 100, 100, 103, 103, 120, 120, 121, 121, 127, 127, 131, 131, 132, 132, 145, 145, 148, 148, 148, 148, 156, 156, 166, 166, 168, 168, 176, 176, 181, 181, 197, 197, 283, 283, 321, 321, 333, 333, 336, 336, 396, 396, 450, 450], "q = (0, 0, 1/2)": [34, 34, 39, 39, 51, 51, 53, 53, 70, 70, 81, 81, 82, 82, 93, 93, 99, 99, 100, 100, 109, 109, 119, 119, 132, 132, 133, 133, 134, 134, 137, 137, 144, 144, 145, 145, 147, 147, 158, 158, 168, 168, 179, 179, 185, 185, 210, 210, 283, 283, 319, 319, 333, 333, 360, 360, 401, 401, 414, 414], "q = (1/2, 0, 1/2)": [35, 35, 39, 39, 51, 51, 54, 54, 71, 71, 81, 81, 85, 85, 86, 86, 99, 99, 103, 103, 107, 107, 118, 118, 133, 133, 133, 133, 134, 134, 137, 137, 144, 144, 145, 145, 150, 150, 155, 155, 167, 167, 181, 181, 184, 184, 209, 209, 283, 283, 320, 320, 333, 333, 358, 358, 404, 404, 413, 413], "q = (0, 1/2, 0)": [58, 58, 60, 60, 74, 74, 83, 83, 88, 88, 91, 91, 98, 98, 102, 102, 114, 114, 114, 114, 117, 117, 120, 120, 132, 132, 134, 134, 142, 142, 143, 143, 151, 151, 152, 152, 158, 158, 160, 160, 178, 178, 181, 181, 189, 189, 191, 191, 289, 289, 291, 291, 338, 338, 339, 339, 410, 410, 416, 416], "q = (1/2, 1/2, 0)": [59, 59, 59, 59, 78, 78, 78, 78, 90, 90, 90, 90, 100, 100, 100, 100, 114, 114, 114, 114, 119, 119, 119, 119, 132, 132, 132, 132, 143, 143, 143, 143, 152, 152, 152, 152, 159, 159, 159, 159, 179, 179, 179, 179, 190, 190, 190, 190, 290, 290, 290, 290, 338, 338, 338, 338, 413, 413, 413, 413], "q = (0, 1/2, 1/2)": [61, 61, 63, 63, 75, 75, 85, 85, 88, 88, 91, 91, 97, 97, 101, 101, 102, 102, 103, 103, 118, 118, 120, 120, 137, 137, 138, 138, 152, 152, 152, 152, 155, 155, 156, 156, 160, 160, 160, 160, 170, 170, 172, 172, 184, 184, 186, 186, 288, 288, 289, 289, 339, 339, 340, 340, 409, 409, 412, 412], "q = (1/2, 1/2, 1/2)": [62, 62, 62, 62, 79, 79, 79, 79, 90, 90, 90, 90, 100, 100, 100, 100, 103, 103, 103, 103, 119, 119, 119, 119, 138, 138, 138, 138, 152, 152, 152, 152, 155, 155, 155, 155, 159, 159, 159, 159, 171, 171, 171, 171, 186, 186, 186, 186, 288, 288, 288, 288, 340, 340, 340, 340, 411, 411, 411, 411]}, "dispersion_cm-1": {"(ζ, 0, 0)": {"ζ = 0": [0, 0, 0, 23, 30, 46, 49, 59, 61, 62, 68, 88, 89, 90, 92, 97, 100, 101, 103, 110, 115, 117, 125, 125, 126, 128, 129, 131, 131, 133, 144, 145, 146, 147, 148, 148, 149, 163, 165, 165, 168, 169, 176, 176, 178, 184, 195, 199, 282, 283, 321, 321, 333, 333, 336, 337, 393, 398, 449, 451], "ζ = 1/4*": [8, 10, 17, 21, 27, 42, 50, 59, 60, 61, 72, 86, 88, 89, 95, 98, 100, 101, 103, 107, 117, 118, 123, 124, 126, 128, 129, 131, 132, 133, 144, 145, 147, 148, 148, 148, 150, 161, 165, 166, 167, 169, 176, 176, 179, 183, 195, 198, 282, 283, 321, 321, 333, 333, 336, 336, 394, 397, 449, 450], "ζ = 1/2": [16, 16, 19, 19, 32, 32, 54, 54, 60, 60, 80, 80, 89, 89, 97, 97, 100, 100, 103, 103, 120, 120, 121, 121, 127, 127, 131, 131, 132, 132, 145, 145, 148, 148, 148, 148, 156, 156, 166, 166, 168, 168, 176, 176, 181, 181, 197, 197, 283, 283, 321, 321, 333, 333, 336, 336, 396, 396, 450, 450]}, "(0, ζ, 0)": {"ζ = 0": [0, 0, 0, 23, 27, 46, 49, 59, 61, 62, 68, 88, 90, 92, 92, 96, 100, 101, 103, 109, 115, 117, 125, 125, 126, 127, 128, 129, 131, 131, 133, 145, 146, 147, 148, 149, 160, 163, 165, 165, 169, 170, 176, 178, 178, 184, 188, 199, 283, 321, 321, 327, 333, 333, 336, 368, 393, 396, 398, 449], "ζ = 1/4*": [39, 43, 46, 52, 53, 60, 69, 75, 86, 86, 86, 88, 93, 96, 105, 105, 107, 107, 110, 114, 118, 120, 120, 121, 130, 130, 131, 133, 136, 138, 139, 142, 146, 147, 148, 155, 156, 158, 160, 161, 170, 172, 175, 178, 180, 182, 188, 196, 294, 295, 300, 302, 341, 357, 366, 377, 382, 393, 405, 409], "ζ = 1/2": [58, 58, 60, 60, 74, 74, 83, 83, 88, 88, 91, 91, 98, 98, 102, 102, 114, 114, 114, 114, 117, 117, 120, 120, 132, 132, 134, 134, 142, 142, 143, 143, 151, 151, 152, 152, 158, 158, 160, 160, 178, 178, 181, 181, 189, 189, 191, 191, 289, 289, 291, 291, 338, 338, 339, 339, 410, 410, 416, 416]}, "(0, 0, ζ)": {"ζ = 0": [0, 0, 0, 23, 27, 46, 49, 59, 61, 62, 68, 88, 89, 90, 96, 96, 100, 101, 103, 109, 117, 118, 125, 125, 126, 127, 128, 129, 131, 132, 133, 144, 145, 146, 147, 148, 152, 160, 163, 165, 169, 170, 174, 178, 178, 184, 199, 210, 282, 283, 321, 321, 327, 333, 333, 390, 393, 396, 398, 451], "ζ = 1/4*": [21, 23, 30, 30, 48, 49, 56, 58, 60, 62, 73, 85, 85, 87, 89, 91, 99, 100, 105, 108, 110, 113, 120, 125, 129, 129, 130, 131, 133, 134, 137, 143, 144, 145, 146, 147, 149, 155, 156, 166, 168, 172, 175, 179, 180, 182, 204, 210, 283, 283, 318, 320, 333, 333, 346, 377, 398, 400, 403, 432], "ζ = 1/2": [34, 34, 39, 39, 51, 51, 53, 53, 70, 70, 81, 81, 82, 82, 93, 93, 99, 99, 100, 100, 109, 109, 119, 119, 132, 132, 133, 133, 134, 134, 137, 137, 144, 144, 145, 145, 147, 147, 158, 158, 168, 168, 179, 179, 185, 185, 210, 210, 283, 283, 319, 319, 333, 333, 360, 360, 401, 401, 414, 414]}}, "density_of_states": {"bin_width_cm-1": 25, "percent_of_modes": [0, 3, 9, 13, 14, 17, 15, 8, 1, 0, 0, 5, 2, 4, 2, 2, 5, 0]}, "mean_frequency_cm-1": 167, "mean_frequency_by_element_cm-1": {"La": 119, "O": 339, "Se": 129}, "debye_temperature_of_the_mean_frequency_K": 321, "widest_gap_cm-1": 72, "branch_groups": [{"branches": 48, "range_cm-1": [0, 210], "kinetic_energy_percent": {"Se": 49, "La": 49}}, {"branches": 12, "range_cm-1": [282, 451], "kinetic_energy_percent": {"O": 95}}], "zero_point_energy_meV_per_atom": 31.1, "vibrational_free_energy_meV_per_atom": {"50 K": 30, "100 K": 26, "200 K": 5, "298 K": -27, "600 K": -167, "1000 K": -411}, "vibrational_entropy_J_per_K_mol_atoms": {"50 K": 4.5, "100 K": 13.1, "200 K": 26.4, "298 K": 35.4, "600 K": 52.2, "1000 K": 64.8}, "isochoric_heat_capacity_J_per_K_mol_atoms": {"50 K": 8.5, "100 K": 16.2, "200 K": 21.6, "298 K": 23.3, "600 K": 24.5, "1000 K": 24.8}, "isochoric_specific_heat_at_298_K_J_per_g_K": 0.258, "mean_on_site_force_constant_N_per_m": {"La": 140, "O": 113, "Se": 87}, "rms_displacement_along_one_axis_at_298_K_Å": {"La": 0.09, "O": 0.092, "Se": 0.1}, "rms_displacement_along_one_axis_at_0_K_Å": {"La": 0.036, "O": 0.059, "Se": 0.044}, "rms_displacement_by_axis_at_298_K_Å": {"La": {"a": 0.098, "b": 0.084, "c": 0.087}, "O": {"a": 0.092, "b": 0.09, "c": 0.092}, "Se": {"a": 0.111, "b": 0.095, "c": 0.092}}}, "ground_state": {"method": "r²SCAN+rVV10", "program": "dft", "energy_above_hull_meV_per_atom": 5, "magnetic_order": "none"}, "notes_on_the_results": {"notes": ["The zone's boundary is listed only where a wave doubles the cell. The softest mode there has 63% of its kinetic energy on La and 34% on Se, and moves the atoms mostly along b.", "The remaining notes are on the crystal's structure and ground state.", "Another structure of this formula, one from the Materials Project in space group P2_1/c, lies 5 meV per atom below the crystal."]}, "run_times": {"this_property": ["r²SCAN+rVV10 single point, 83 runs: from 18 s (20 atoms, 64 k-points) to 78 s (40 atoms, 32 k-points) on 16 vCPUs (AMD EPYC), summing to 70 min.", "r²SCAN DFPT permittivity and Born charges with their ground state (20 atoms, 30 k-points, further k-points of its own for the field's response): 58 s on 16 vCPUs (AMD EPYC).", "phonopy, phonon spectrum and thermal properties from given force constants (20 atoms): 5 s on 4 vCPUs (Intel Xeon).", "phonopy, phonon density of states from given force constants (20 atoms): 2 s on 4 vCPUs (AMD EPYC).", "phonopy, phonon dispersion from given force constants (20 atoms): 2 s on 4 vCPUs (Intel Xeon).", "Together these used 19 vCPU-hours."]}}